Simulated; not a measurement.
{"formula": "SnGe3Te4", "space_group": "R3m", "property": "barrier to an ion's migration", "of": {"ion": "Sn", "charge": 2, "mechanism": "interstitial", "path": "the easiest"}, "method": {"name": "a search for hops in the learned potential PET-MAD, which gave no path to be calculated in r²SCAN+rVV10", "program": "UPET 0.3.1 and ASE 3.30", "known_error": "For insulators' own interstitials we have compared only four barriers with measurements, and plain r²SCAN was 0.2 to 0.4 eV too low for F in three fluorites, and 0.06 for Ag in AgBr."}, "notes": ["The search ran in the learned potential PET-MAD, in a supercell of 64 atoms that repeats every 12.3 Å, with the crystal's lattice held. The interstitial and its saddles were then relaxed again in a cell of 256 atoms (21.0 Å), whose energies are given. The potential has no notion of charge.", "Within one search, any second potential only recalculates the energies, with no atom moved, and its figures aren't given here.", "The values leave out spin–orbit coupling.", "The remaining notes are on the crystal's structure and ground state.", "The ground state's two gaps alone don't show whether spin–orbit coupling has inverted the bands."], "caution": "The crystal's structure or ground state is in some doubt; see the notes after the results.", "structure": {"cell": {"a": 8.494, "c": 11.069}, "sites": [["Sn", "3a", 0, 0, 0], ["Ge", "9b", 0.1666, 0.8334, 0.315], ["Te", "3a", 0, 0, 0.5189], ["Te", "9b", 0.1694, 0.8306, 0.8517]], "relaxed_in": "r²SCAN+rVV10", "starting_structure": "an ordered model of a disordered alloy, made by putting other elements into a structure from the Materials Project or the Crystallography Open Database and relaxing it with the learned potential PET-OMat"}, "values": {"barrier_eV": null}, "ground_state": {"method": "r²SCAN+rVV10", "program": "dft", "energy_above_hull_meV_per_atom": 38, "magnetic_order": "none"}, "notes_on_the_results": {"notes": ["No barrier is given, since in the learned potential PET-MAD the extra Sn takes a site of Ge and pushes that atom out, which would then move on in its place.", "The interstitial can rest in several forms. The lowest turned up only along one of the paths, and is at (0.01, 0.51, 0.00), with 1 Ge at 2.89 Å and 6 Te at 3.00 to 3.49 Å (1 atom of Ge has moved 2.8 Å). Form A, which is 0.28 eV higher, is at (0.33, 0.67, 0.36), with 4 Te at 2.87 to 3.26 Å and 3 Ge at 2.88 Å. Form B, which is 0.59 eV higher, is at (0.33, 0.67, 0.98), with 3 Ge at 2.89 Å and 4 Te at 2.95 to 3.21 Å. Form C, which is 0.45 eV higher, is at (0.06, 0.53, 0.25), with 3 Ge at 2.86 to 3.07 Å and 4 Te at 2.90 to 3.29 Å. Form D, which is 0.59 eV higher, is at (0.19, 0.38, 0.11), with 3 Ge at 2.92 Å and 3 Te at 2.93 to 3.16 Å.", "Energies are counted from the interstitial's lowest form. The interstitial's lowest hops are one from form A to form D, of 4.34 Å, with its saddle at 0.66 eV (1.76 in the smaller cell); one from form B to form D, of 3.52 Å along ⟨−1 1 1⟩, at 0.67 eV (1.31 in the smaller cell); one from form A to form C, of 2.33 Å, at 0.80 eV; one from form B to form D, of 2.61 Å along ⟨−1 1 1⟩, at 0.91 eV; one from form C to form D, of 2.58 Å along ⟨−1 1 1⟩, at 0.91 eV (1.13 in the smaller cell). Of 28 candidate hops, 11 were followed to a saddle.", "As the potential relaxes them, without DFT, the hops that it followed to a saddle cross the crystal in the ab plane at 0.66 eV, which fails a check and may be far off. That figure doesn't count as a value. Halfway along, and roughly relaxed by the potential in the smaller cell, one hop whose saddle wasn't reached lies at 0.65 eV. The search broke down there, so that is no result. Its band had its highest image at 8.69 eV when given up, which is no result either. Every barrier, place, length and energy here, but the perfect crystal's, comes from structures that the learned potential relaxed and DFT didn't.", "The remaining notes are on the crystal's structure and ground state.", "In r²SCAN+rVV10, a gap as narrow as this crystal's is often half the real one, or less."]}, "run_times": {"this_property": ["The learned potential PET-MAD, relaxations and nudged elastic bands for an interstitial's hops (65 atoms, at least 11 paths, minima and saddles relaxed again with 257 atoms): 97 min on 16 vCPUs (AMD EPYC)."]}}